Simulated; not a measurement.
{"fragment": "Ir(EtCp)", "formula": "IrC7H9", "abbreviations": {"EtCp": "ethylcyclopentadienyl, C7H9"}, "face": "IrAl(110)", "about": "Part of a network of reactions for the thermal atomic layer deposition of IrAl on itself. The slab was cut from the crystal at rev-vdW-DF2's lattice (a = 3.006 Å), and is 6.5 Å thick, with its lowest 50% of atoms held and Al and Ir outermost. In rev-vdW-DF2 it had the lowest surface energy, by only 1 to 3%, of 8 endings of 5 low-index faces that aren't polar, each in its smallest cell, at chemical potentials midway between those of the film's equilibria with its two neighbouring solids. In rev-vdW-DF2's tests of this slab with Cl, CO and an adatom, a finer k-mesh than the energies' moved an energy of adsorption by up to 0.04 eV (2.2%), a wider cell (where the site was the same) by 0.02 eV (1.0%), and more held layers by 0.08 eV (4.1%), where the percentages are of those energies' mean size.", "method": "Plane-wave PAW DFT. rev-vdW-DF2 made the structures and vibrations, from starts that learned potentials proposed, and r²SCAN+rVV10, optB88-vdW and RPBE are single points on those structures. optB88-vdW is close kin to rev-vdW-DF2, so their agreement shows little, and RPBE has no dispersion, so it binds large fragments too weakly. A star marks what is adsorbed. Each fragment is alone in its cell on a clean face, where a film that grows is crowded and rough. Energies are electronic, with no zero-point energy unless they say so. The slab is Al32Ir32, with its lowest 32 atoms held, in a cell of 1.02 nm² by 25 Å, with a dipole correction. Its k-mesh is 2×2 shifted for structures and 3×3 for energies, which are extrapolated from a Gaussian smearing of 0.2 eV. Each energy had a search for lower electronic states. rev-vdW-DF2's also tested for a magnet, and the other methods have spin only where it found one. Free molecules and solids were relaxed in rev-vdW-DF2 too, in cells and meshes of their own, and each method has one cutoff for them and the slab. Atoms count as bonded within 1.22 times the sum of their covalent radii plus 0.1 Å, and hollows of different stacking aren't told apart. Wavenumbers are with the slab held still, so by the reduced mass the stretch of a bond to one of its atoms is too low, by up to about half where that atom is much the lighter.", "search": "The learned potential PET-MAD relaxed 112 starts, which were made by docking it at random sites. It then tried 96 changes to the lowest. Another learned potential relaxed 144 more starts. DFT relaxed 5 of the proposed structures.", "known_errors": ["Against 9 binding energies of H, O and small molecules on Ru, Rh and Ir, derived from measurements, the mean absolute error was 0.33 eV (29% of the mean size) in rev-vdW-DF2, 0.49 (43%) in r²SCAN+rVV10, 0.33 (29%) in optB88-vdW and 0.29 (25%) in RPBE. In rev-vdW-DF2, all of them were too strong. RPBE's error is mostly that of NH₃ and two alkanes, which it binds too weakly or not at all. In rev-vdW-DF2, 7 differences between them of over 0.2 eV (0.61 on average) were 25% off, and 100% had the right sign. So rev-vdW-DF2 missed our pass mark (0.2 eV and 25%, with differences under 50% off and 85% right in sign). Trends between faces are barely tested. No measured case had a halogen, a precursor or a large ligand, or was on Mo or a compound.", "In all 26 whole reactions that were checked against tabulated enthalpies (of metal halides, carbonyls and RuO₄), all four methods put the way from the gaseous precursor to the film too far uphill, by a mean 1.6 to 1.9 eV a molecule (47% to 57% of the mean size). Their spread doesn't show this error, and how it's shared among the steps is unknown.", "A random 75 early fragments were searched again, about three times as hard and from another seed. In rev-vdW-DF2 that found a state over 0.1 eV lower (3% of a mean formation energy) in 6 of them, by at most 0.8 eV. The larger ones among them had had about 50 to 65 starts on PET-MAD, where later ones have 112."], "formation_energy_eV": {"reaction": "Ir(solid) + 7 CH4(g) → Ir(EtCp)* + 9.5 H2(g)", "rev-vdW-DF2": 6.31, "r²SCAN+rVV10": 7.0, "optB88-vdW": 6.22, "RPBE": 8.03, "range": "1.81 eV, 26% of their mean size (0.78 eV without RPBE)", "signs": "agree"}, "in_rev-vdW-DF2": {"bonded": "Ir to 2 Al and 2 Ir", "bonds_to_the_slab_Å": {"Ir1–Al(s)": [2.42, 2.43], "Ir1–Ir(s)": [2.72, 2.76]}, "own_bonds_Å": {"C2–C6": 1.53, "Ir1–C9": 2.28, "C6–C9": 1.5, "Ir1–C10": 2.26, "C9–C10": 1.44, "Ir1–C12": 2.22, "C10–C12": 1.43, "Ir1–C14": 2.21, "C12–C14": 1.45, "Ir1–C16": 2.23, "C9–C16": 1.45, "C14–C16": 1.43}, "bader_charge_e": -0.75, "bader_charges_e": {"Ir1": -0.73, "C2": 0.02, "C6": 0.07, "C9": -0.06, "C10": -0.09, "C12": -0.08, "C14": -0.08, "C16": -0.09}, "work_function_eV": {"clean": 5.22, "with_it": 4.16}, "d_band_centre_of_the_bonded_atoms_when_clean_eV": -1.69, "largest_move_of_a_slab_atom_Å": 0.26, "wavenumbers_cm-1": "33 47 51 68 90 107 116 152 219 250 304 315 350 420 547 555 613 759 798 800 806 843 869 880 966 1008 1019 1035 1046 1055 1183 1214 1242 1289 1331 1342 1361 1381 1410 1432 1443 1448 2887 2903 2939 2978 3012 3135 3140 3150 3155", "poses_and_their_eV_above_it_on_the_structures_mesh": [["Ir to 2 Al and 2 Ir", 0.0], ["Ir to 2 Al and 2 Ir", 0.05]], "structure_Å": "Ir1 0.00 0.00 1.62; C2 -0.37 -3.56 3.55; H3 -0.01 -3.57 2.50; H4 0.51 -3.61 4.21; H5 -0.96 -4.47 3.70; C6 -1.21 -2.32 3.82; H7 -2.13 -2.33 3.21; H8 -1.56 -2.33 4.87; C9 -0.50 -1.01 3.61; C10 0.92 -0.79 3.53; H11 1.68 -1.56 3.54; C12 1.16 0.62 3.42; H13 2.13 1.09 3.35; C14 -0.12 1.29 3.42; H15 -0.28 2.36 3.35; C16 -1.14 0.28 3.52; H17 -2.21 0.45 3.54; Al(s) -1.00 -1.46 -0.05; Al(s) 1.03 1.40 -0.05; Ir(s) -1.68 1.16 -0.17; Ir(s) 1.69 -1.23 -0.18"}, "run_times": ["a search for a fragment's poses with the learned potential PET-MAD (81 atoms): 349 s on 16 vCPUs (AMD EPYC).", "relaxations with a learned potential, and not DFT (81 atoms): 17 s on one shared H100.", "rev-vdW-DF2 relaxation of a slab, 6 runs (64 to 81 atoms): 18 to 558 s each on 16 vCPUs (AMD EPYC, Intel Xeon).", "rev-vdW-DF2 single point on a slab, with a search for lower electronic states, 3 runs (64 to 81 atoms): 13 to 160 s each on 16 vCPUs (AMD EPYC).", "r²SCAN+rVV10 single point on a slab, with a search for lower electronic states, 2 runs (64 to 81 atoms): 79 to 273 s each on 16 vCPUs (AMD EPYC, Intel Xeon).", "optB88-vdW single point on a slab, with a search for lower electronic states, 2 runs (64 to 81 atoms): 30 to 61 s each on 16 vCPUs (AMD EPYC, Intel Xeon).", "RPBE single point on a slab, with a search for lower electronic states, 2 runs (64 to 81 atoms): 19 to 25 s each on 16 vCPUs (AMD EPYC).", "rev-vdW-DF2 force constants of an adsorbate by finite differences in the DFT code, 3 runs (81 atoms): 372 to 412 s each on 16 vCPUs (AMD EPYC)."]}